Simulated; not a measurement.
{"material": "ScPd on c-BN(110)", "family": "contacts to nitride semiconductors", "design": {"semiconductor": "c-BN", "face": "(110)", "contact": "ScPd"}, "name": "ScPd on c-BN(110)", "semiconductor": "c-BN", "semiconductor_face": "(110)", "contact": "ScPd", "contact_structure": "relaxed from COD 1523179", "contact_space_group": "Pm-3m", "spin": "none, so any magnetic order is left out", "terminating_element": null, "segregated_element": null, "method": "Periodic cells of alternating semiconductor and contact, each with two interfaces and its own orientation of the contact, which takes the strain. The learned potential PET-MAD chose each cell's endings and arrangement. Our DFT code then relaxed all but the semiconductor's middle in r²SCAN (PAW, 480 eV). A barrier joins r²SCAN's Fermi level to the bulk's HSE06 band edges through the electrostatic potential in that middle, with spin–orbit coupling in the valence edge. It and the interface energy are means of the cell's two interfaces. The interface energy is against the bulk semiconductor and the strained contact, whose strain energy is the learned potential's, at the chemical potentials given, which are in the middle of any range that is left free, and against the pure element for any added atoms. That with no reservoir has each cell at the potentials that favour it least, of those that the two crystals allow. A relaxation has settled once its forces are under 0.12 eV/Å and the next step promises under 0.03 eV, or once they are under 0.35 eV/Å and two steps have gained under 0.03 eV.", "check_against_measurements": {"summary": "This method failed its comparison with measurements on such contacts. Against published electron barriers of 13 contacts on GaN and AlN, it was 1.16 eV off (root mean square), though studies of n-type and p-type layers differ by more than that among themselves. Within one study, the difference between two contacts was 1.00 eV off, which is worse than the 0.42 eV of predicting none. AlGaN₂, BN, most compounds and interface energies are unchecked. That comparison came before the search was made to favour stoichiometric faces, and a rerun of most of its cases was still worse than predicting none. The calculated gaps of GaN and AlN are 3.15 and 5.61 eV, against a measured 3.43 (Liu et al., MRS Proceedings) and 6.02 (Physical Review B 82, 075208, 2010). So these values are this method's, and aren't known to be a real contact's.", "properties": {}}, "notes": ["with one cell, the barrier is that of the arrangement found, and another search could give a different one", "every interface is clean and at 0 K; the search lets the outer 3 to 4 Å of each crystal mix, which for a reactive metal can take up most or all of the contact, as that may be only 11 Å thick", "the search is short and can miss the lowest arrangement, and the barriers have no image lowering or band bending", "the k-mesh is shifted to leave out the zone's centre, so states at a band's very edge aren't sampled; a negative barrier means that the Fermi level lies in the band, and its size is rough", "VASP supplied the band edges' small steps from the k-mesh to the true extrema, and the spin–orbit shift", "in choosing the cells, any more or less N than a stoichiometric face has was priced at whichever end of the semiconductor's range of chemical potentials favours it least"], "caution": "Some of these results are doubtful; see the notes after them.", "electron_barrier_eV": 2.91, "hole_barrier_eV": 2.87, "hse06_band_gap_eV": 5.78, "interface_energy_J_per_m2": 2.51, "interface_energy_with_no_reservoir_J_per_m2": 3.18, "values_are": "means over the cells", "cells_without_a_result": 0, "barrier_standard_error_eV": 0.27, "barrier_standard_error_is": "from the 0.27 eV by which such a contact's cells usually scatter", "chemical_potentials_against_the_elements_eV": {"B": -1.32, "N": -1.32, "Sc": -0.93, "Pd": -0.93}, "cells": [{"contact_face": "(100)", "contact_strains_percent": [4.1, -1.9], "area_angstrom2": 55.4, "formula": "B90N90Pd20Sc25", "electron_barrier_eV": 2.91, "hole_barrier_eV": 2.87, "interface_energy_J_per_m2": 2.51, "k_mesh": [4, 4, 1], "largest_force_eV_per_angstrom": 0.289, "relaxation_settled": false, "thickest_mixed_layer_angstrom": 0.2, "contact_atoms": 45, "contact_atoms_over_3.6_angstrom_from_the_semiconductors": 31, "structure_from_the_learned_potential": {"lattice_angstrom": [[0.0, 7.227, 0.0], [-7.665, 0.0, 0.0], [-0.018, 0.002, 34.581]], "species": ["Sc", "Sc", "Sc", "Sc", "Sc", "Pd", "Pd", "Pd", "Pd", "Pd", "Sc", "Sc", "Sc", "Sc", "B", "Sc", "N", "N", "N", "N", "B", "N", "N", "B", "B", "B", "B", "N", "B", "N", "B", "N", "B", "N", "N", "N", "B", "B", "B", "B", "N", "N", "B", "B", "N", "N", "B", "N", "N", "B", "B", "B", "B", "N", "N", "N", "N", "B", "N", "B", "N", "B", "B", "N", "N", "N", "N", "N", "N", "B", "B", "B", "B", "B", "B", "N", "N", "N", "N", "N", "N", "B", "B", "B", "B", "B", "B", "N", "N", "N", "N", "N", "N", "B", "B", "B", "B", "B", "B", "N", "N", "N", "N", "N", "N", "B", "B", "B", "B", "B", "B", "N", "N", "N", "N", "N", "N", "B", "B", "B", "B", "B", "B", "N", "N", "N", "N", "N", "N", "B", "B", "B", "B", "B", "B", "B", "N", "B", "B", "N", "N", "B", "N", "N", "B", "N", "B", "N", "N", "B", "N", "B", "N", "N", "B", "B", "B", "N", "B", "B", "B", "B", "B", "N", "B", "N", "N", "N", "N", "N", "B", "B", "B", "N", "B", "B", "N", "N", "N", "B", "N", "N", "B", "B", "B", "B", "B", "N", "N", "N", "B", "N", "N", "N", "Sc", "B", "Sc", "Sc", "Sc", "Sc", "Pd", "Pd", "Pd", "Pd", "Pd", "Sc", "Sc", "Sc", "Sc", "Sc", "Pd", "Pd", "Pd", "Pd", "Pd", "Sc", "Sc", "Sc", "Sc", "Sc", "Pd", "Pd", "Pd", "Pd", "Pd"], "cartesian_positions_angstrom": [[-3.347, 3.828, -13.439], [-1.818, 0.984, -13.44], [-0.278, 5.349, -13.452], [-6.429, 2.347, -13.417], [-4.843, 6.7, -13.127], [-5.773, 4.494, -11.922], [-0.996, 3.217, -11.94], [-7.269, 0.234, -11.742], [-2.357, 6.136, -11.797], [-4.267, 1.706, -11.678], [-3.512, 4.124, -10.364], [-1.93, 1.278, -10.26], [-0.246, 5.147, -10.135], [-6.414, 2.373, -10.099], [-4.019, 2.075, -9.408], [-5.168, 6.765, -9.149], [-3.746, 0.984, -8.389], [-6.474, 0.98, -8.378], [-6.375, 4.419, -8.386], [-1.284, 4.486, -8.296], [-5.021, 3.582, -8.285], [-1.283, 0.838, -8.277], [-3.836, 4.547, -8.269], [-0.005, 3.692, -8.152], [-7.645, 0.156, -8.154], [-2.574, 3.708, -8.154], [-2.564, 0.157, -8.097], [-7.654, 6.295, -7.062], [-6.377, 1.772, -7.055], [-2.574, 6.325, -7.036], [-1.284, 5.431, -7.032], [-0.003, 2.684, -7.014], [-6.363, 5.396, -7.01], [-5.1, 2.677, -7.007], [-5.121, 6.248, -7.0], [-2.557, 2.703, -7.006], [-3.859, 5.424, -7.0], [-3.835, 1.802, -6.995], [-1.277, 1.821, -6.984], [-5.121, 7.192, -5.77], [-6.391, 0.885, -5.765], [-6.4, 4.492, -5.75], [-5.112, 3.604, -5.726], [-7.66, -0.008, -5.721], [-3.835, 0.885, -5.754], [-1.282, 4.536, -5.751], [-7.676, 3.615, -5.718], [-1.276, 0.898, -5.738], [-3.829, 4.498, -5.731], [-2.551, 3.622, -5.706], [-2.556, 0.002, -5.707], [-6.392, 1.799, -4.47], [-6.389, 5.417, -4.46], [-7.666, 6.321, -4.468], [-7.671, 2.712, -4.466], [-5.118, 2.706, -4.469], [-5.115, 6.317, -4.468], [-1.275, 5.421, -4.454], [-2.554, 6.321, -4.463], [-3.836, 5.417, -4.459], [-2.557, 2.707, -4.463], [-3.841, 1.804, -4.456], [-1.277, 1.808, -4.448], [-1.278, 4.517, -3.194], [-1.278, 0.903, -3.194], [-6.387, 4.517, -3.194], [-6.387, 0.903, -3.194], [-3.832, 4.517, -3.194], [-3.832, 0.903, -3.194], [0.0, 0.0, -3.194], [0.0, 3.613, -3.194], [-5.11, 0.0, -3.194], [-5.11, 3.613, -3.194], [-2.555, 0.0, -3.194], [-2.555, 3.613, -3.194], [0.0, 6.323, -1.916], [0.0, 2.71, -1.916], [-5.11, 6.323, -1.916], [-5.11, 2.71, -1.916], [-2.555, 6.323, -1.916], [-2.555, 2.71, -1.916], [-6.387, 1.807, -1.916], [-6.387, 5.42, -1.916], [-3.832, 1.807, -1.916], [-3.832, 5.42, -1.916], [-1.278, 1.807, -1.916], [-1.278, 5.42, -1.916], [-6.387, 0.903, -0.639], [-6.387, 4.517, -0.639], [-3.832, 0.903, -0.639], [-3.832, 4.517, -0.639], [-1.278, 0.903, -0.639], [-1.278, 4.517, -0.639], [-5.11, 3.613, -0.639], [-5.11, 7.227, -0.639], [-2.555, 3.613, -0.639], [-2.555, 7.227, -0.639], [0.0, 3.613, -0.639], [0.0, 7.227, -0.639], [-5.11, 2.71, 0.639], [-5.11, 6.323, 0.639], [-2.555, 2.71, 0.639], [-2.555, 6.323, 0.639], [-7.665, 2.71, 0.639], [-7.665, 6.323, 0.639], [-3.832, 5.42, 0.639], [-3.832, 1.807, 0.639], [-1.278, 5.42, 0.639], [-1.278, 1.807, 0.639], [-6.387, 5.42, 0.639], [-6.387, 1.807, 0.639], [-3.832, 4.517, 1.916], [-3.832, 0.903, 1.916], [-1.278, 4.517, 1.916], [-1.278, 0.903, 1.916], [-6.387, 4.517, 1.916], [-6.387, 0.903, 1.916], [-2.555, 0.0, 1.916], [-2.555, 3.613, 1.916], [0.0, 0.0, 1.916], [0.0, 3.613, 1.916], [-5.11, 0.0, 1.916], [-5.11, 3.613, 1.916], [-2.555, 6.323, 3.194], [-2.555, 2.71, 3.194], [0.0, 6.323, 3.194], [0.0, 2.71, 3.194], [-5.11, 6.323, 3.194], [-5.11, 2.71, 3.194], [-1.278, 1.807, 3.194], [-1.278, 5.42, 3.194], [-6.387, 1.807, 3.194], [-6.387, 5.42, 3.194], [-3.832, 1.807, 3.194], [-3.832, 5.42, 3.194], [-7.666, 3.604, 4.459], [-1.281, 4.509, 4.469], [-2.559, 3.603, 4.458], [-2.552, 0.0, 4.456], [-3.837, 4.514, 4.467], [-3.829, 0.903, 4.47], [-5.115, 3.605, 4.461], [-6.393, 4.515, 4.472], [-1.275, 0.901, 4.461], [-7.662, 0.002, 4.454], [-6.39, 0.903, 4.474], [-5.11, -0.0, 4.475], [-0.004, 2.702, 5.744], [-2.557, 2.703, 5.743], [-1.278, 1.804, 5.722], [-2.556, 6.322, 5.742], [-1.276, 5.421, 5.732], [-5.113, 2.7, 5.744], [-5.115, 6.311, 5.75], [-6.386, 5.412, 5.741], [-3.836, 5.416, 5.736], [-3.84, 1.799, 5.742], [-7.662, 6.321, 5.745], [-6.384, 1.8, 5.746], [-2.56, -0.002, 6.993], [-2.555, 3.619, 6.983], [-0.007, 3.609, 6.992], [-7.653, 0.0, 6.999], [-3.822, 4.501, 7.004], [-5.103, 3.601, 7.0], [-1.278, 0.892, 7.013], [-1.282, 4.525, 7.024], [-6.398, 4.488, 7.027], [-3.835, 0.88, 7.034], [-6.386, 0.886, 7.036], [-5.122, 7.192, 7.055], [-1.277, 1.827, 8.262], [-3.867, 5.424, 8.279], [-2.555, 2.71, 8.276], [-3.83, 1.805, 8.275], [-6.373, 5.39, 8.295], [-5.136, 6.25, 8.284], [-7.668, 2.693, 8.289], [-5.094, 2.683, 8.282], [-1.286, 5.436, 8.304], [-2.578, 6.325, 8.319], [-7.654, 6.3, 8.332], [-6.375, 1.781, 8.326], [-2.55, 0.16, 9.376], [-7.64, 0.168, 9.419], [-2.559, 3.705, 9.435], [-0.005, 3.68, 9.448], [-3.832, 4.539, 9.553], [-1.274, 0.855, 9.564], [-1.273, 4.5, 9.576], [-5.022, 3.578, 9.566], [-6.376, 4.424, 9.673], [-6.465, 0.986, 9.658], [-3.729, 0.993, 9.68], [-5.156, 6.766, 10.434], [-4.016, 2.075, 10.698], [-6.408, 2.37, 11.386], [-0.25, 5.14, 11.424], [-1.924, 1.283, 11.543], [-3.511, 4.129, 11.648], [-4.261, 1.714, 12.976], [-7.278, 0.225, 13.022], [-2.366, 6.143, 13.075], [-1.009, 3.221, 13.231], [-5.782, 4.49, 13.208], [-4.856, 6.706, 14.396], [-6.441, 2.347, 14.699], [-0.288, 5.35, 14.737], [-1.828, 0.984, 14.726], [-3.359, 3.835, 14.729], [-4.163, 1.614, 16.179], [-2.67, 6.019, 16.317], [-1.053, 3.142, 16.362], [-7.125, 0.236, 16.357], [-5.64, 4.612, 16.331], [-4.874, 6.759, 17.93], [-3.381, 3.794, 17.935], [-1.825, 0.952, 17.934], [-0.322, 5.315, 17.932], [-6.411, 2.439, 17.931], [-4.169, 1.614, 19.689], [-2.673, 6.018, 19.557], [-1.054, 3.142, 19.506], [-7.128, 0.236, 19.512], [-5.643, 4.611, 19.537]]}, "structure_relaxed_in_r2scan": {"lattice_angstrom": [[0.0, 7.227, 0.0], [-7.665, 0.0, 0.0], [-0.039, 0.001, 34.49]], "species": ["Sc", "Sc", "Sc", "Sc", "Sc", "Pd", "Pd", "Pd", "Pd", "Pd", "Sc", "Sc", "Sc", "Sc", "B", "Sc", "N", "N", "N", "N", "B", "N", "N", "B", "B", "B", "B", "N", "B", "N", "B", "N", "B", "N", "N", "N", "B", "B", "B", "B", "N", "N", "B", "B", "N", "N", "B", "N", "N", "B", "B", "B", "B", "N", "N", "N", "N", "B", "N", "B", "N", "B", "B", "N", "N", "N", "N", "N", "N", "B", "B", "B", "B", "B", "B", "N", "N", "N", "N", "N", "N", "B", "B", "B", "B", "B", "B", "N", "N", "N", "N", "N", "N", "B", "B", "B", "B", "B", "B", "N", "N", "N", "N", "N", "N", "B", "B", "B", "B", "B", "B", "N", "N", "N", "N", "N", "N", "B", "B", "B", "B", "B", "B", "N", "N", "N", "N", "N", "N", "B", "B", "B", "B", "B", "B", "B", "N", "B", "B", "N", "N", "B", "N", "N", "B", "N", "B", "N", "N", "B", "N", "B", "N", "N", "B", "B", "B", "N", "B", "B", "B", "B", "B", "N", "B", "N", "N", "N", "N", "N", "B", "B", "B", "N", "B", "B", "N", "N", "N", "B", "N", "N", "B", "B", "B", "B", "B", "N", "N", "N", "B", "N", "N", "N", "Sc", "B", "Sc", "Sc", "Sc", "Sc", "Pd", "Pd", "Pd", "Pd", "Pd", "Sc", "Sc", "Sc", "Sc", "Sc", "Pd", "Pd", "Pd", "Pd", "Pd", "Sc", "Sc", "Sc", "Sc", "Sc", "Pd", "Pd", "Pd", "Pd", "Pd"], "cartesian_positions_angstrom": [[-3.267, 3.851, -13.426], [-1.702, 1.032, -13.44], [-0.18, 5.375, -13.44], [-6.318, 2.383, -13.4], [-4.709, 6.75, -13.144], [-5.715, 4.581, -11.966], [-0.87, 3.231, -11.913], [-7.086, 0.287, -11.75], [-2.259, 6.135, -11.881], [-4.1, 1.707, -11.631], [-3.502, 4.194, -10.378], [-1.741, 1.264, -10.308], [-0.226, 5.302, -10.128], [-6.268, 2.426, -10.12], [-3.843, 2.141, -9.362], [-5.241, 6.829, -9.139], [-3.726, 1.004, -8.378], [-6.474, 1.075, -8.377], [-6.404, 4.376, -8.428], [-1.274, 4.457, -8.322], [-5.016, 3.613, -8.274], [-1.274, 0.878, -8.294], [-3.829, 4.562, -8.268], [-0.009, 3.744, -8.066], [-7.617, 0.116, -8.369], [-2.589, 3.631, -8.228], [-2.536, 0.206, -8.067], [-7.648, 6.316, -7.062], [-6.363, 1.81, -7.074], [-2.566, 6.343, -7.046], [-1.272, 5.448, -7.063], [-0.01, 2.71, -7.008], [-6.38, 5.435, -6.994], [-5.085, 2.71, -7.007], [-5.129, 6.26, -7.005], [-2.554, 2.716, -6.995], [-3.859, 5.439, -7.027], [-3.832, 1.816, -6.992], [-1.278, 1.824, -7.019], [-5.124, 7.207, -5.783], [-6.382, 0.901, -5.771], [-6.399, 4.505, -5.744], [-5.103, 3.619, -5.74], [-7.652, 0.003, -5.769], [-3.835, 0.893, -5.75], [-1.277, 4.539, -5.751], [-7.673, 3.621, -5.715], [-1.275, 0.905, -5.746], [-3.823, 4.515, -5.732], [-2.551, 3.629, -5.728], [-2.555, 0.011, -5.721], [-6.38, 1.798, -4.482], [-6.384, 5.425, -4.465], [-7.663, 6.326, -4.478], [-7.665, 2.705, -4.466], [-5.11, 2.71, -4.472], [-5.11, 6.321, -4.466], [-1.277, 5.428, -4.47], [-2.556, 6.327, -4.468], [-3.836, 5.419, -4.47], [-2.555, 2.709, -4.466], [-3.838, 1.806, -4.466], [-1.278, 1.806, -4.465], [-1.278, 4.517, -3.194], [-1.278, 0.903, -3.194], [-6.387, 4.517, -3.194], [-6.387, 0.903, -3.194], [-3.832, 4.517, -3.194], [-3.832, 0.903, -3.194], [0.0, 0.0, -3.194], [0.0, 3.613, -3.194], [-5.11, 0.0, -3.194], [-5.11, 3.613, -3.194], [-2.555, 0.0, -3.194], [-2.555, 3.613, -3.194], [0.0, 6.323, -1.916], [0.0, 2.71, -1.916], [-5.11, 6.323, -1.916], [-5.11, 2.71, -1.916], [-2.555, 6.323, -1.916], [-2.555, 2.71, -1.916], [-6.387, 1.807, -1.916], [-6.387, 5.42, -1.916], [-3.832, 1.807, -1.916], [-3.832, 5.42, -1.916], [-1.278, 1.807, -1.916], [-1.278, 5.42, -1.916], [-6.387, 0.903, -0.639], [-6.387, 4.517, -0.639], [-3.832, 0.903, -0.639], [-3.832, 4.517, -0.639], [-1.278, 0.903, -0.639], [-1.278, 4.517, -0.639], [-5.11, 3.613, -0.639], [-5.11, 7.227, -0.639], [-2.555, 3.613, -0.639], [-2.555, 7.227, -0.639], [0.0, 3.613, -0.639], [0.0, 7.227, -0.639], [-5.11, 2.71, 0.639], [-5.11, 6.323, 0.639], [-2.555, 2.71, 0.639], [-2.555, 6.323, 0.639], [-7.665, 2.71, 0.639], [-7.665, 6.323, 0.639], [-3.832, 5.42, 0.639], [-3.832, 1.807, 0.639], [-1.278, 5.42, 0.639], [-1.278, 1.807, 0.639], [-6.387, 5.42, 0.639], [-6.387, 1.807, 0.639], [-3.832, 4.517, 1.916], [-3.832, 0.903, 1.916], [-1.278, 4.517, 1.916], [-1.278, 0.903, 1.916], [-6.387, 4.517, 1.916], [-6.387, 0.903, 1.916], [-2.555, 0.0, 1.916], [-2.555, 3.613, 1.916], [0.0, 0.0, 1.916], [0.0, 3.613, 1.916], [-5.11, 0.0, 1.916], [-5.11, 3.613, 1.916], [-2.555, 6.323, 3.194], [-2.555, 2.71, 3.194], [0.0, 6.323, 3.194], [0.0, 2.71, 3.194], [-5.11, 6.323, 3.194], [-5.11, 2.71, 3.194], [-1.278, 1.807, 3.194], [-1.278, 5.42, 3.194], [-6.387, 1.807, 3.194], [-6.387, 5.42, 3.194], [-3.832, 1.807, 3.194], [-3.832, 5.42, 3.194], [-7.665, 3.611, 4.47], [-1.279, 4.516, 4.469], [-2.558, 3.612, 4.469], [-2.559, -0.004, 4.47], [-3.835, 4.515, 4.463], [-3.837, 0.899, 4.468], [-5.111, 3.61, 4.47], [-6.388, 4.513, 4.467], [-1.28, 0.898, 4.466], [-7.662, 0.001, 4.473], [-6.385, 0.9, 4.471], [-5.113, -0.008, 4.477], [-0.005, 2.702, 5.746], [-2.557, 2.704, 5.742], [-1.28, 1.801, 5.74], [-2.557, 6.318, 5.747], [-1.275, 5.425, 5.748], [-5.112, 2.702, 5.744], [-5.119, 6.319, 5.75], [-6.389, 5.416, 5.744], [-3.843, 5.417, 5.742], [-3.839, 1.8, 5.743], [-7.662, 6.325, 5.754], [-6.386, 1.795, 5.756], [-2.558, 0.013, 6.993], [-2.565, 3.628, 7.004], [-0.011, 3.627, 6.991], [-7.658, 0.005, 7.041], [-3.832, 4.523, 7.01], [-5.102, 3.611, 7.013], [-1.279, 0.907, 7.024], [-1.288, 4.533, 7.026], [-6.394, 4.501, 7.025], [-3.838, 0.894, 7.032], [-6.388, 0.902, 7.048], [-5.128, 7.21, 7.064], [-1.281, 1.83, 8.292], [-3.866, 5.447, 8.303], [-2.561, 2.715, 8.273], [-3.84, 1.819, 8.271], [-6.385, 5.436, 8.275], [-5.135, 6.266, 8.285], [-7.674, 2.711, 8.282], [-5.093, 2.711, 8.287], [-1.279, 5.446, 8.336], [-2.571, 6.346, 8.319], [-7.656, 6.318, 8.334], [-6.367, 1.807, 8.35], [-2.542, 0.21, 9.338], [-7.622, 0.117, 9.637], [-2.596, 3.635, 9.503], [-0.016, 3.742, 9.35], [-3.833, 4.57, 9.545], [-1.278, 0.877, 9.565], [-1.284, 4.462, 9.593], [-5.02, 3.622, 9.546], [-6.404, 4.387, 9.69], [-6.479, 1.074, 9.652], [-3.732, 1.003, 9.654], [-5.249, 6.827, 10.414], [-3.846, 2.134, 10.641], [-6.276, 2.435, 11.381], [-0.241, 5.292, 11.399], [-1.727, 1.29, 11.576], [-3.521, 4.19, 11.654], [-4.1, 1.694, 12.9], [-7.102, 0.276, 13.011], [-2.282, 6.143, 13.149], [-0.916, 3.256, 13.2], [-5.737, 4.573, 13.246], [-4.737, 6.749, 14.417], [-6.349, 2.377, 14.664], [-0.207, 5.38, 14.716], [-1.734, 1.035, 14.707], [-3.3, 3.852, 14.702], [-4.066, 1.657, 16.196], [-2.55, 6.063, 16.299], [-0.98, 3.187, 16.326], [-7.064, 0.28, 16.31], [-5.592, 4.646, 16.309], [-4.797, 6.79, 17.88], [-3.318, 3.855, 17.882], [-1.75, 1.006, 17.879], [-0.24, 5.36, 17.882], [-6.335, 2.47, 17.88], [-4.071, 1.659, 19.568], [-2.554, 6.061, 19.466], [-0.988, 3.187, 19.437], [-7.066, 0.277, 19.452], [-5.596, 4.65, 19.453]]}}], "notes_on_the_results": {"notes": ["the relaxation of cell 1 stopped before it had settled, so those values aren't a fully relaxed interface's", "the search could add or remove atoms at the chemical potentials given, as if from a reservoir, and the interface energy includes what that gained; had the two crystals been their only source, with pure elements left over, the same cells would give 3.18 J/m², or less if those elements reacted in turn"]}, "run_times": ["structure search with the learned potential PET-MAD, 2 runs (118 to 225 atoms): 720 to 1,359 s each on 16 vCPUs (AMD EPYC).", "r²SCAN relaxation in our DFT code (225 atoms): 596 s on 16 vCPUs (AMD EPYC).", "r²SCAN single point in our DFT code (225 atoms): 1,187 s on 16 vCPUs (AMD EPYC)."]}